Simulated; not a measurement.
{"formula": "Sr2MgZn", "space_group": "P4/mmm", "property": "orbital make-up of the electronic states", "method": {"name": "r²SCAN, with Löwdin's projections of the states", "program": "our DFT code", "known_error": "In our tests on 61 crystals, our DFT code and VASP agreed within 0.05 eV on a centre and 1 point on a share nine times in ten, but another choice of orbitals often changes a share by 10 to 60% of itself, and typically moves a centre by 0.1 eV, or by 0.3 for an early metal's d and 0.7 for a metal's p."}, "notes": ["Our DFT code projects the states on free atoms' orbitals, made orthogonal by Löwdin's method, and our own script averages over energy, so counts and shares are approximate.", "A shell's centre is the mean energy of the middle 80% of its filled states, over all its element's atoms, and its marks are the means around their 10% and 90% points. Its count includes its share of the bonds, so a formally empty shell has one too.", "In our tests against measurement (in arXiv:1505.05245 and arXiv:2007.11150), r²SCAN put the d states of Zn and Cd 1.6 to 3.2 eV too high.", "Energies are from the Fermi level, and states are counted down to −17 eV. A shell may have gaps between its marks, so its centre is a mean and needn't be a level. Weight in a distant band can pull a mark far out, and the centre too.", "Densities of states are of both spins, and are converged to about 5%, except beside narrow peaks and in dips. Those at the Fermi level are averaged over about 0.1 eV, so beside a steep edge they take in its tail.", "The empty d shell of Sr is projected on for the shares, and not for the counts.", "The d shell of Sr is wide enough to take in part of the neighbours' states, so its weight at the Fermi level can be too high."], "caution": "Some of these results are doubtful; see the notes after them.", "values": {"filled_shells": {"Zn 3d": {"electrons_per_atom": 10.0, "centre_eV": -7.14, "lower_mark_eV": -7.2, "upper_mark_eV": -7.1}}, "states_at_the_fermi_level_per_eV_per_atom": 0.77, "mean_states_per_eV_per_atom_in_ranges_from_the_fermi_level": {"−1.5 to 0 eV": 0.62, "−0.3 to 0 eV": 0.72, "0 to 0.3 eV": 0.76, "0 to 1.5 eV": 0.62}, "shares_at_the_fermi_level_percent": {"Sr 4d": 60, "the rest": 40}, "states_at_the_fermi_level_per_eV_per_atom_of_its_element": {"Sr 4d": 0.91, "Zn 3d": 0.006}}, "structure": {"cell": {"a": 3.962, "c": 8.382}, "sites": [["Sr", "2g", 0, 0, 0.2753], ["Mg", "1c", 0.5, 0.5, 0], ["Zn", "1d", 0.5, 0.5, 0.5]], "relaxed_in": "r²SCAN", "starting_structure": "a calculated one from the Alexandria database"}, "ground_state": {"method": "r²SCAN", "program": "our DFT code", "energy_above_hull_meV_per_atom": 39, "magnetic_order": "none"}, "notes_on_the_results": {"notes": ["Within 1.5 eV of the Fermi level the density of states, per eV and atom and averaged over about 0.1 eV, is highest (1.05) at −0.50 eV. It stays above half of that from −0.83 to +0.62 eV. Within 1.5 eV of the Fermi level it is lowest (0.30) at the lower end of that range.", "The rest of the states lies in shells that aren't named, such as most elements' outer s, or in no orbital, as between the atoms. At the Fermi level it is so large that the named shells are a poor description. Most metals' empty p shells aren't projected on, so their neighbours' counts and shares take in part of that weight."]}, "run_times": {"this_property": ["Our DFT code, r²SCAN single point with density of states, 2 runs (4 atoms, 405 k-points, 2,312-point k-mesh for the density of states): 18 to 20 s each on 4 vCPUs (AMD EPYC).", "Of these, the runs added for the analysis of the shells (methods run: r²SCAN) used 72 vCPU-seconds.", "Of these, the runs added for the analysis of the Fermi level (methods run: r²SCAN) used 80 vCPU-seconds.", "A calculation may also rest on runs that weren't added for it."]}}